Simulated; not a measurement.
{"formula": "Na3Cr(AsO4)(CO3)", "space_group": "P2_1/m", "property": "Bader charges", "method": {"name": "r²SCAN+U (U = 1 eV on Cr), with Bader's analysis of the density", "program": "our DFT code", "known_error": "In our tests on over 100 crystals, our DFT code's and VASP's mean charges of an element differed by 0.01 e in the median, and by about 0.3 e at most, in perchlorates, where our DFT code's match a calculation with all the electrons."}, "notes": ["Sites are numbered by element in the order of the structure's list, and are given only where an element's atoms differ by 0.05 e or more.", "A Bader charge is not an oxidation state: in a salt it's usually smaller, and in an alloy it also counts how the atoms share the space.", "Our own script averages the atoms' charges, and gives any maximum of the density on a bond between two like atoms of a non-metal or metalloid to those atoms.", "The remaining notes are on the crystal's structure and ground state.", "In our tests on oxides, the gap in r²SCAN with a U missed measured ones by 0.5 eV on average, and was about as often too wide as too narrow.", "r²SCAN+U can choose the wrong magnetic order, or give one to a crystal that really has none."], "structure": {"cell": {"a": 5.232, "b": 6.712, "c": 9.21, "beta": 91.75}, "sites": [["Na", "2e", 0.2057, 0.25, 0.0869], ["Na", "4f", 0.2514, 0.4994, 0.745], ["Cr", "2e", 0.7716, 0.25, 0.6529], ["C", "2e", 0.7071, 0.25, 0.951], ["As", "2e", 0.3163, 0.25, 0.4196], ["O", "2e", 0.1869, 0.25, 0.5831], ["O", "2e", 0.4809, 0.25, 0.8948], ["O", "2e", 0.6417, 0.25, 0.4406], ["O", "2e", 0.7466, 0.25, 0.0895], ["O", "2e", 0.9045, 0.25, 0.868], ["O", "4f", 0.233, 0.0527, 0.3128]], "relaxed_in": "r²SCAN+U (U = 1 eV on Cr)", "starting_structure": "a calculated one from the Materials Project"}, "values": {"mean_charges_e": {"Na": 0.89, "Cr": 1.5, "C": 2.34, "As": 2.79, "O": -1.33}, "charges_of_unlike_sites_e": {"O1": -1.31, "O2": -1.36, "O3": -1.31, "O4": -1.38, "O5": -1.32, "O6": -1.32}, "mean_basin_volumes_Å3": {"Na": 8.6, "Cr": 10.9, "C": 3.6, "As": 7.8, "O": 16.2}}, "ground_state": {"method": "r²SCAN+U", "program": "our DFT code", "energy_above_hull_meV_per_atom": 76, "magnetic_order": "antiferromagnetic"}, "run_times": {"this_property": ["Our DFT code, r²SCAN+U single point with Bader charges (52 atoms, 60 k-points, spin-polarised): 2.0 min on 16 vCPUs (Intel Xeon)."]}}